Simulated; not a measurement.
{"formula": "Pr2Zn17", "space_group": "R-3m", "property": "relaxed structure and formation energy", "method": {"name": "r²SCAN", "program": "our DFT code", "known_error": "On compounds of trivalent lanthanides with 4f in the core in our tests, it missed measured volumes by 1.5% and five formation enthalpies by 0.1 eV per atom on average. Its competing phases and elements may have used one too. Put on one zero, their energies agreed within 0.13 meV per atom in nine of ten, but about one magnetic run in fifty ended in another state."}, "notes": ["A learned potential took the relaxation's first steps, and DFT finished it. No distortion of lower symmetry was looked for, except any that an order of spins or orbitals brings, so the crystal may be unstable against one.", "The hull is built from a list of measured and predicted phases of these elements, in the same method. Most of those were relaxed by a learned potential and then loosely by DFT, which in a few left the potential's cell as it was.", "The states at the Fermi level are averaged over about 0.1 eV.", "A label such as Zn1 counts that element's sites, in the structure's order.", "The formation energy is relative to double hcp Pr and hcp Zn.", "Pr is calculated as trivalent, with its 4f electrons held in the core, so their moment and levels are left out. Its PAW file is pslibrary's, regenerated with an added f projector that was set by agreement with VASP.", "Holding 4f in the core leaves false steps in formation energy from one lanthanide to the next. The energy above the hull mostly cancels these steps. A frozen 4f shell overstates the lanthanides' contraction."], "values": {"formation_energy_eV_per_atom": -0.3, "energy_above_hull_meV_per_atom": 0, "band_gap_eV": 0.0, "states_at_fermi_level_per_eV_per_atom": 0.2, "unenhanced_sommerfeld_coefficient_mJ_per_K2_per_mol_of_atoms": 0.48, "density_g_per_cm3": 7.61, "volume_Å3_per_atom": 16.0, "magnetic_order_without_4f_moments": "none", "dimensions_of_bonding": 3, "is_polar": false, "nearest_neighbours_Å": {"Zn–Zn": 2.56, "Pr–Zn": 3.12}, "neighbours": {"Pr": "19 Zn at 3.12 to 3.43 Å", "Zn1": "13 Zn at 2.57 to 2.90 Å and 1 Pr at 3.12 Å", "Zn2": "10 Zn (4 at 2.57, 4 at 2.62 and 2 at 2.74 Å) and 2 Pr at 3.41 Å [icosahedron]", "Zn3": "10 Zn at 2.57 to 2.90 Å and 2 Pr at 3.20 Å [distorted icosahedron]", "Zn4": "9 Zn at 2.56 to 2.84 Å and 3 Pr (1 at 3.23, 1 at 3.35 and 1 at 3.43 Å) [distorted icosahedron]"}, "lowest_mixture_of_other_formulas": [{"formula": "Pr3Zn22", "space_group": "I4_1/amd", "share_of_atoms": 0.598, "formation_energy_eV_per_atom": -0.316, "structure_is_from": "the Materials Project"}, {"formula": "PrZn11", "space_group": "I4_1/amd", "share_of_atoms": 0.402, "formation_energy_eV_per_atom": -0.26, "structure_is_from": "the Materials Project"}], "energy_above_that_mixture_meV_per_atom": -6}, "measured": ["Measured at an unlisted temperature: a = 9.071 Å and c = 13.259 Å (Journal of the Less-Common Metals 127, 189, 1987; COD 1522901). The relaxed volume is 3.5% smaller. In the measured cell, the relaxed fractional coordinates put every atom within 0.03 Å of its measured place.", "Measured: volume 16.58 Å³/atom (diffraction)."], "structure": {"cell": {"a": 8.961, "c": 13.114}, "sites": [["Pr", "6c", 0, 0, 0.3358], ["Zn", "6c", 0, 0, 0.098], ["Zn", "9d", 0.5, 0, 0.5], ["Zn", "18f", 0.2906, 0, 0], ["Zn", "18h", 0.1635, 0.8365, 0.4884]], "relaxed_in": "r²SCAN", "before_relaxation": {"source": "a measured one from the Crystallography Open Database", "space_group": "R-3m", "cell": {"a": 9.071, "c": 13.259}, "sites": [["Pr", "6c", 0, 0, 0.3359], ["Zn", "6c", 0, 0, 0.0989], ["Zn", "9d", 0.5, 0, 0.5], ["Zn", "18f", 0.2934, 0, 0], ["Zn", "18h", 0.1629, 0.8371, 0.4869]]}}, "notes_on_the_results": {"notes": ["Another structure of this formula, one from the Materials Project in space group P6_3/mmc, lies 3 meV per atom above the crystal, which counts as a tie, and has nearly the same volume.", "The relaxed crystal is itself among the listed phases, one from the Materials Project, and the Materials Project or the COD lists a sample in its space group.", "No lower state came from starting with parallel spins.", "Its electrons could fill whole bands, but these overlap the next by at least 0.83 eV."]}, "run_times": {"relaxation_and_ground_state": ["Our DFT code, r²SCAN single point, 2 runs (19 atoms): 13 s (112 k-points, light settings) and 21 s (32 k-points, spin-polarised) on 4 vCPUs (AMD EPYC).", "Our DFT code, r²SCAN single point, 3 runs (19 atoms): from 10 s (112 k-points, spin-polarised, light settings) to 15 s (400 k-points) on 16 vCPUs (AMD EPYC), summing to 35 s.", "Our DFT code, r²SCAN relaxation (19 atoms, 112 k-points, 5 steps): 13 s on 16 vCPUs (AMD EPYC).", "Our DFT code, r²SCAN single point with band energies (19 atoms, 175 k-points, bands at 98 k-points): 18 s on 16 vCPUs (AMD EPYC).", "Together these used 20 vCPU-minutes."]}}